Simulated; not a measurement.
{"property": "core-level binding energies and their shifts (XPS)", "surface": "hydroxylated monoclinic HfO₂(-111), with 2.3 terminal OH and 2.3 bridging OH per nm²", "species": "EtI (iodoethane), adsorbed whole. Its I is bonded to 1 Hf of the surface.", "structure_from": "r²SCAN+rVV10 in our DFT code relaxed it, after a search with a learned potential. It's the lowest structure found in which the adsorbate stays whole, and its reactions, which may lead lower, weren't searched for. In that functional it lies at -0.85 eV from the clean slab and the free adsorbate.", "series": ["Core levels after adsorption of ethyl compounds, EtX, on hydroxylated monoclinic HfO₂(-111), with 2.3 terminal OH and 2.3 bridging OH per nm², changing the head group X", "Core levels after adsorption of EtI on hydroxylated crystalline oxides, changing the oxide", "Core levels after adsorption of EtI on the metals, nitrides and oxides that meet in selective deposition, changing the surface"], "slab": "The slab was cut from the bulk crystal, with 3 trilayers, of which the lowest is held. Water was split on it, at places that were sought with the learned potential PET-MAD and ranked in r²SCAN+rVV10. Its back has the same ending, which is held too. Here its cell has 17 H, 78 O, 36 Hf, 2 C and I in all, on 1.31 nm², which makes 0.76 of the added species per nm². A terminal OH can lean over to bridge two Hf at almost no change of energy, so an adsorbate can move it. On the like face of ZrO₂ every OH is bridging.", "definition": "A binding energy is the energy that takes one electron out of that atom's core shell, with the other electrons relaxed and the nuclei held, as in the main line of an X-ray photoelectron spectrum (XPS). It counts from the clean face's vacuum level, with the substrate's own lines held where they are on the clean face, as spectra are aligned in practice. A measured spectrum counts from the sample's Fermi level, and so lies several eV lower, so it's the distances between the lines here, the substrate's included, that compare with one. A shift is this line less the other, so that a positive one is a higher binding energy. Its initial-state part is the change in the depth of the shell's Kohn–Sham level without a hole, and its final-state part is the rest, which is negative where the hole is better screened. Satellites, multiplets and vibrations are left out.", "method": "Plane-wave PAW DFT in VASP 6.6.1, in r²SCAN, HSE06 and PBEsol, all on that one structure, with a cutoff of 450 eV, real-space projectors, Gaussian smearing of 0.05 eV, the Γ point, and the Coulomb kernel cut off across the vacuum. The PAW files are H, O, Hf_sv_GW, C and I. Each energy is the difference of two self-consistent total energies, with and without the hole (ΔSCF). The hole is spherical and has no spin, and the rest of the core is frozen. The runs have no spin. The electron leaves the slab. Our own classical correction turns the thin slab, with a hole in every cell, into a thick solid with one hole. It treats the hole as a charge in a layered dielectric (after Komsa and Pasquarello, Phys. Rev. Lett. 110, 095505, 2013), whose permittivity is the slab's own answer to a field in r²SCAN. With a hole the bands' fillings are held, with few or no empty bands, so VASP's warnings of too few bands and of their order are expected. The energy is minimised until a step gains under 3 meV, or for at most 16 steps (twice, if those still gain over 30), in PBEsol from the ground state's orbitals, and then in each other functional from the last one's. That aims at the state which grows out of the ground state, though where the hole pulls an empty level down, electrons can drift into it. Charges are Bader's, from critic2, and count the hole's own. They're only a rough guide to a shift, since a hole makes its atom's basin swell, and the border between two atoms of one element moves easily. So a species' gain of Bader electrons overstates what the hole draws from the slab, most of all where its atom is bonded to the surface. A bond here is a distance within about 0.4 Å of the sum of two covalent radii.", "scale": "The calculation gives only differences, so each functional is made to match one measured line of each element, which no shift depends on: I 3d5/2 at 627.56 eV in HI gas (as given by Beach, 1985); C 1s at 290.84 eV in CH4 gas (as given by Wang and Chong, 2025); Hf 4f7/2 at 14.2 eV from the Fermi level in hafnium (as given by the X-Ray Data Booklet), with HSE06 made to match r²SCAN on HfCl4 gas instead; O 1s at 539.9 eV in H2O gas (as given by Ozaki et al., 2016). ", "known_errors": "Our lab check was on OH, water and small molecules on oxides, half of them on TiO₂. r²SCAN missed 14 measured shifts between two lines of one element in one sample by 0.30 eV on average, or 11% of their mean size (HSE06 by 0.31 eV and PBEsol by 0.29 eV), and by 1.1 at most, and had the right sign in 14 of the 14 of 0.2 eV or more. It missed 4 distances between lines of unlike elements by 0.34 eV on average, or 0.16% (HSE06 by 0.26 eV and PBEsol by 0.53 eV), and by 0.5 at most. That met our own marks. It had no case like this one, with such a species on this sort of substrate, so these values' errors may be larger. A transition metal's own line in a compound is less sure: r²SCAN missed 6 measured shifts of Ti, Cr, Fe and Co between gases by 0.45 eV on average, or 18% (HSE06 by 0.30 eV). The scale of Hf is set in a metallic crystal, and carries over to other materials less well. On such scales r²SCAN's binding energies of gases were off from measurements by -0.1 to +0.1 eV for Sn, -1.2 to -0.3 eV for Ti, -1.1 to -0.3 eV for Cr, +0.3 to +0.4 eV for Fe and +0.2 to +0.9 eV for Co (at most 0.3%), and no other element was tested. A distance between such a line and another element's has that error too, and shifts between like compounds should be surer. On the molecules by which we chose the PAW files, r²SCAN's shifts differed on average from those of all-electron PySCF, whose whole core relaxes, by 0.05 eV for I (1%; 3 molecules; 0.32 eV in the final-state part alone), 0.05 eV for C (1%; 10 molecules; 0.03 eV in the final-state part alone), 0.04 eV for Hf (2%; 3 molecules; 0.25 eV in the final-state part alone) and 0.03 eV for O (2%; 8 molecules; 0.05 eV in the final-state part alone). In tests on a few insulators and semiconductors, a line moved by 0.03 eV on average and 0.16 at most with the holes twice as far apart, at the same coverage (21 holes, in PBEsol); by 0.03 eV on average and 0.10 at most with a thicker slab (9 holes, in PBEsol); by 0.01 eV on average and 0.08 at most with a finer k-mesh (15 holes, in PBEsol); by 0.03 eV on average and 0.13 at most with a cutoff of 600 eV and exact projectors (9 holes, in r²SCAN). Between our thin slabs of one compound, the distance of the substrate's own lines from each other varies by up to about 0.4 eV (0.7 in SrTiO₃). No shift of a surface species from a free molecule was checked against measurements, and such a one also has the error of the face's vacuum level. The lines are for this coverage, and include the field of the species in the other cells. In three PBEsol tests outside metals, a quarter of the coverage moved a line by 0.14 to 0.37 eV, or 14 to 27% of the species' change to the vacuum level. A line also depends on its structure: bonds 0.02 Å shorter moved one molecule's Hf 4f by 0.22 eV.", "substrate": {"about": "Its own lines are of a hole on one atom near the clean slab's middle, which is only 5 Å under its outermost atoms, moved by their initial-state shifts to the mean of that element's atoms there.", "binding_energy_eV": {"Hf 4f7/2": {"r²SCAN": 21.33, "HSE06": 21.31, "PBEsol": 20.97}, "O 1s": {"r²SCAN": 535.2, "HSE06": 535.2, "PBEsol": 535.35}}, "standard_deviation_of_those_atoms'_levels_in_r²SCAN_eV": {"Hf": 0.05, "O": 0.21}, "electronic_permittivity_in_the_slab's_middle_in_r²SCAN": 4.5, "change_of_the_vacuum_level_from_the_clean_face's_in_r²SCAN_eV": -0.39}, "lines": [{"line": "I 3d5/2", "atom": "I1", "which_is": "I in EtI, bonded to C, and to Hf of the surface", "atoms_like_it_with_itself": 1, "bond_lengths_ang": {"C": [2.18], "surface Hf": [3.2]}, "height_over_the_clean_face's_outermost_heavy_atom_ang": 1.5, "binding_energy_eV": {"r²SCAN": 625.99, "HSE06": 626.03, "PBEsol": 625.99}, "shifts": [{"from": "free EtI's I bonded to C", "eV": {"r²SCAN": -0.34, "HSE06": -0.32, "PBEsol": -0.4}, "initial-state_part_in_r²SCAN_eV": 0.99, "final-state_part_in_r²SCAN_eV": -1.33}], "in_r²SCAN": {"bader_charge_without_and_with_the_hole_e": [-0.02, 0.44], "species'_gain_of_bader_electrons_with_the_hole": 0.16, "correction_for_the_hole's_images_already_included_eV": 2.78}}, {"line": "C 1s", "atom": "C2", "which_is": "C in EtI, bonded to 2 H, C and I", "atoms_like_it_with_itself": 1, "bond_lengths_ang": {"H": [1.09, 1.09], "C": [1.5], "I": [2.18]}, "height_over_the_clean_face's_outermost_heavy_atom_ang": 1.9, "binding_energy_eV": {"r²SCAN": 290.81, "HSE06": 290.89, "PBEsol": 290.76}, "shifts": [{"from": "free EtI's C bonded to 2 H, C and I", "eV": {"r²SCAN": -0.83, "HSE06": -0.77, "PBEsol": -0.91}, "initial-state_part_in_r²SCAN_eV": 0.39, "final-state_part_in_r²SCAN_eV": -1.22}], "in_r²SCAN": {"bader_charge_without_and_with_the_hole_e": [-0.14, -1.09], "species'_gain_of_bader_electrons_with_the_hole": 0.16, "correction_for_the_hole's_images_already_included_eV": 2.8}}, {"line": "C 1s", "atom": "C3", "which_is": "C in EtI, bonded to 3 H and C", "atoms_like_it_with_itself": 1, "bond_lengths_ang": {"H": [1.09, 1.09, 1.09], "C": [1.5]}, "height_over_the_clean_face's_outermost_heavy_atom_ang": 1.9, "binding_energy_eV": {"r²SCAN": 290.17, "HSE06": 290.18, "PBEsol": 290.1}, "shifts": [{"from": "free EtI's C bonded to 3 H and C", "eV": {"r²SCAN": -0.94, "HSE06": -0.92, "PBEsol": -1.0}, "initial-state_part_in_r²SCAN_eV": 0.15, "final-state_part_in_r²SCAN_eV": -1.09}], "in_r²SCAN": {"bader_charge_without_and_with_the_hole_e": [0.11, -1.11], "species'_gain_of_bader_electrons_with_the_hole": 0.09, "correction_for_the_hole's_images_already_included_eV": 2.85}}, {"line": "Hf 4f7/2", "atom": "Hf4", "which_is": "surface Hf bonded to 6 O, and to I of the species", "atoms_like_it_with_itself": 1, "bond_lengths_ang": {"O": [2.03, 2.05, 2.14, 2.15, 2.18, 2.25], "species I": [3.2]}, "height_over_the_clean_face's_outermost_heavy_atom_ang": -1.6, "binding_energy_eV": {"r²SCAN": 21.55, "HSE06": 21.56, "PBEsol": 21.18}, "shifts": [{"from": "the substrate's own line", "eV": {"r²SCAN": 0.22, "HSE06": 0.25, "PBEsol": 0.2}, "initial-state_part_in_r²SCAN_eV": 0.2, "final-state_part_in_r²SCAN_eV": 0.02}], "in_r²SCAN": {"bader_charge_without_and_with_the_hole_e": [2.63, 2.73], "correction_for_the_hole's_images_already_included_eV": 2.38}}], "agreement_of_the_functionals": {"shifts_whose_sign_they_agree_on": 4, "shifts_whose_sign_they_disagree_on": 0, "their_mean_span": "0.09 eV, or 15% of the shifts' mean size"}, "clean_face's_top_atoms'_binding_energies_in_r²SCAN_eV": ["Hf bonded to 7 O, 1.9 Å deep: 21.28", "Hf bonded to 7 O, 2.2 Å deep: 21.59", "Hf bonded to 6 O, 1.9 Å deep: 21.52"], "structure": {"about": "In Å, with z along the outward normal. The atoms with lines are numbered, and the rest of the species and the slab's nearest atoms follow.", "cell_ang": [[11.87, 0.0, 0.0], [-4.945, 11.033, 0.0], [0.0, 0.0, 24.0]], "atoms": ["I1 0.00 0.00 0.00", "C2 -1.58 1.45 0.36", "C3 -2.95 0.81 0.40", "Hf4 0.53 -0.02 -3.16", "H -3.69 1.61 0.56", "H -3.03 0.10 1.22", "H -3.19 0.31 -0.53", "H -1.29 1.93 1.29", "H -1.46 2.14 -0.48", "O 1.52 -0.95 -4.67", "O 1.78 1.57 -3.49", "O -1.25 0.03 -4.33", "O 2.28 -0.81 -2.17", "O -0.40 -1.97 -2.91", "O -0.56 1.89 -2.71", "H -2.87 3.66 -1.80", "H 2.78 -0.06 -1.76", "O -3.38 2.89 -2.17", "O -2.76 -2.14 -1.54", "O -3.55 0.27 -3.26", "H -1.97 -2.15 -0.99", "H -1.29 5.14 -1.02", "O -2.10 5.17 -1.54", "Hf 3.27 -1.82 -3.76", "Hf -2.47 -1.58 -3.48", "Hf -2.34 1.86 -3.78", "Hf 0.69 3.40 -3.47", "O 0.42 0.59 -6.65"]}, "run_times": ["the ground state of a slab in VASP, in PBEsol and then r²SCAN and then HSE06, with its answer to a field (134 atoms): 3,868 s on 16 vCPUs (AMD EPYC).", "a core hole of a slab in VASP, in PBEsol and then r²SCAN and then HSE06, 4 runs (134 atoms): 1,837 to 2,449 s each on 16 vCPUs (AMD EPYC, Intel Xeon)."]}